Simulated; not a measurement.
{"formula": "LaTiOSe2", "space_group": "C2/m", "property": "Bader charges", "method": {"name": "r²SCAN, with Bader's analysis of the density", "program": "our DFT code", "known_error": "In our tests on over 100 crystals, our DFT code's and VASP's mean charges of an element differed by 0.01 e in the median, and by about 0.3 e at most, in perchlorates, where our DFT code's match a calculation with all the electrons."}, "notes": ["Sites are numbered by element in the order of the structure's list, and are given only where an element's atoms differ by 0.05 e or more.", "A Bader charge is not an oxidation state: in a salt it's usually smaller, and in an alloy it also counts how the atoms share the space.", "Our own script averages the atoms' charges, and gives any maximum of the density on a bond between two like atoms of a non-metal or metalloid to those atoms.", "The remaining notes are on the crystal's structure and ground state.", "r²SCAN can choose the wrong magnetic order, or give one to a crystal that really has none."], "caution": "The crystal's structure or ground state is in some doubt; see the notes after the results.", "structure": {"cell": {"a": 11.734, "b": 3.942, "c": 8.575, "beta": 90.54}, "sites": [["La", "4i", 0.2293, 0, 0.3005], ["Ti", "2a", 0, 0, 0], ["Ti", "2d", 0, 0.5, 0.5], ["O", "4i", 0.3392, 0, 0.5579], ["Se", "4i", 0.0516, 0, 0.7018], ["Se", "4i", 0.3584, 0, 0.9583]], "relaxed_in": "r²SCAN", "starting_structure": "a calculated one, made by putting other elements into a structure from the Materials Project or the Crystallography Open Database and relaxing it with the learned potential PET-OMat"}, "values": {"mean_charges_e": {"La": 2.0, "Ti": 1.69, "O": -1.35, "Se": -1.17}, "charges_of_unlike_sites_e": {"Ti1": 1.6, "Ti2": 1.78, "Se1": -1.21, "Se2": -1.13}, "mean_basin_volumes_Å3": {"La": 19.5, "Ti": 10.2, "O": 13.3, "Se": 28.1}}, "ground_state": {"method": "r²SCAN", "program": "our DFT code", "energy_above_hull_meV_per_atom": 18, "magnetic_order": "antiferromagnetic"}, "notes_on_the_results": {"notes": ["The remaining notes are on the crystal's structure and ground state.", "Without a U, the gap in r²SCAN of a compound with moments on an open d shell can be several times too narrow."]}, "run_times": {"this_property": ["Our DFT code, r²SCAN single point with Bader charges (20 atoms, 120 k-points, spin-polarised): 2.1 min on 16 vCPUs (AMD EPYC)."]}}